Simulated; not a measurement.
{"formula": "Zn3Sn2O7", "space_group": "Cmc2_1", "property": "large polarons", "method": {"name": "r²SCAN, by Fröhlich's model and Feynman's solution of it, from the band masses, the Born charges and the vibrations at Γ", "program": "dft", "known_error": "In our tests on six simple semiconductors and halides, the electrons' coupling lay within 20% of the value that follows from measurements in five (listed by Devreese, arXiv:cond-mat/0004497) and was half of it in CuCl (whose measured phonon we took from memory), and holes, edges of d or f bands and compounds of Pb, Bi or Po weren't tested."}, "notes": ["Spin–orbit coupling is left out. Where an edge is made of the levels of Sn, other than s levels, it can change that carrier's mass severalfold, and the other values change with the mass.", "Masses are in electron masses, at the polar phonons' energy from each band edge, and α is the Fröhlich coupling. The model leaves out short-range forces, which can trap a carrier whatever its α.", "Here k is in the reciprocal vectors of the cell that is given.", "The remaining notes are on the crystal's structure and ground state.", "The gap of an oxide of Zn, Cd, In or tetravalent Sn in r²SCAN is often half the real one."], "values": {"electron_frohlich_coupling": 1.91, "electron_polaron_binding_meV": 76, "electron_polaron_mass_m_e": 0.3, "hole_frohlich_coupling": 6.69, "hole_polaron_binding_meV": null, "hole_polaron_mass_m_e": null, "mean_longitudinal_polar_phonon_meV": 39}, "structure": {"cell": {"a": 18.785, "b": 5.327, "c": 5.312}, "sites": [["Zn", "4a", 0, 0.2465, 0], ["Zn", "8b", 0.2045, 0.2764, 0.0667], ["Sn", "8b", 0.1038, 0.2473, 0.5294], ["O", "4a", 0, 0.1204, 0.6242], ["O", "8b", 0.0745, 0.4185, 0.2014], ["O", "8b", 0.1358, 0.0826, 0.8558], ["O", "8b", 0.2056, 0.3692, 0.4386]], "relaxed_in": "r²SCAN", "starting_structure": "a calculated one from the Alexandria database"}, "ground_state": {"method": "r²SCAN", "program": "dft", "energy_above_hull_meV_per_atom": 55, "magnetic_order": "none"}, "notes_on_the_results": {"notes": ["ε∞ is 4.42 and ε₀ is too large to be sure of, and 1/ε∞ − 1/ε₀, as a mean over directions, is 0.198. The longitudinal polar modes that screen most lie between 8 and 87 meV. One mean stands for them only roughly.", "Electrons, at Γ: the conductivity mass is 0.21, and α uses ⟨√m⟩² = 0.21. Summed over the polar modes, α is 1.91, and with a mean phonon of 39 meV the length √(ħ/2mω) is 21.5 Å. The polaron is bound by 75.9 meV, and its mass is 0.30.", "Holes, at Γ: the conductivity mass is 2.1, and α uses ⟨√m⟩² = 2.8. Summed over the polar modes, α is 6.69, and with a mean phonon of 40 meV the length √(ħ/2mω) is 5.8 Å. The polaron is bound by 306 meV, and its mass is 300. With the band's anisotropy, the coupling is taken to add to the polaron's mass as α = 10.51 would in a round band. By direction and band, the masses run from about 0.78 to 7.7 or more, so one mass stands for them only roughly. The polaron's binding and mass count as no value, since so strongly coupled a carrier may well trap itself and hop, which a large polaron's model doesn't describe. Another valley at a point near k = (1, 0, 0.12), 0.07 eV further from the gap, is left out."]}, "run_times": {"this_property": ["r²SCAN DFPT Γ-point phonons, permittivity and Born charges with their ground state (24 atoms, 75 k-points, further k-points of its own for the field's response): 19 min on 4 vCPUs (Intel Xeon Platinum 8124M).", "r²SCAN DFPT Γ-point phonons with their ground state (24 atoms, 224 k-points): 4.6 min on 16 vCPUs (Intel Xeon 6975P-C).", "r²SCAN single point with band energies, 4 runs (24 atoms, 36 k-points): from 14 s (bands at 8 k-points) to 29 s (bands at 56 k-points) on 4 vCPUs, summing to 81 s.", "Together these used 2.6 vCPU-hours."]}}